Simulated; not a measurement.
{"formula": "CaNiCuGa2", "space_group": "I-4m2", "property": "optical response and colour of a metal", "method": {"name": "r²SCAN", "program": "dft", "known_error": "In our tests on 21 metals, its reflectance near 633 nm missed the measured one by 4 percentage points in the median, but by 19 to 28 in copper, TiN and AuAl₂, and in an earlier test by 38 in VN."}, "notes": ["The spectrum is that of independent particles, without local fields or spin–orbit coupling. The free electrons' damping isn't calculated, but taken as 0.1 eV. The transitions between bands are smeared by 0.1 eV, and their lifetimes, which would smooth peaks and dips, are left out.", "A reflectance is a flat surface's at normal incidence, and the colour is that of its mirror reflection in daylight. They and ε are means over polarisations. The film is free-standing and has that mean ε, and the sunlight is AM1.5G. The sphere is far smaller than the wavelength, and a value for a range is a mean over photon energy. The dip is the lowest clear local minimum from 390 to 750 nm, and its place is only rough.", "r²SCAN puts the filled d bands of Cu too high, so any transitions from them begin too low, in a true metal by some tenths of an eV.", "The lowest plasmon is taken as the first energy at which ε₁ rises through zero with an ε₂ under 2, or under 5 if that zero is sharp. The strongest peak of energy loss can lie far higher. Over 8 eV ε₁ often grazes zero, so the plasmon can be many eV wide, and another zero could have counted. Its energy hasn't been tested against measurement."], "structure": {"cell": {"a": 4.177, "c": 9.835}, "sites": [["Ca", "2a", 0, 0, 0], ["Ni", "2c", 0, 0.5, 0.25], ["Cu", "2d", 0, 0.5, 0.75], ["Ga", "4e", 0, 0, 0.3671]], "relaxed_in": "r²SCAN", "starting_structure": "a calculated one from the Alexandria database"}, "values": {"unscreened_plasma_energy_of_free_electrons_eV": 5.97, "least_unscreened_plasma_energy_over_polarisations_eV": 5.6, "polarisation_of_plasmon_and_onset": "none, as they are those of the mean ε", "lowest_plasmon_eV": 13.51, "interband_onset_eV": null, "reflectance_percent": {"450 nm": 56, "550 nm": 58, "633 nm": 51, "650 nm": 52}, "permittivity_at_633_nm": {"ε1": -3.1, "ε2": 12}, "dip_in_reflectance": {"wavelength_nm": 630, "reflectance_percent": 51}, "interband_ε2": {"0.5 eV": 58, "0.75 eV": 41, "1 eV": 20, "1.25 eV": 15, "1.5 eV": 11, "2 eV": 12, "3 eV": 6.8, "5 eV": 6.5}, "plasmonic_quality_−ε1/ε2_at_633_nm": 0.26, "colour_CIELAB": {"L*": 80, "a*": -5, "b*": 0, "C*": 5}, "sunlight_absorbed_by_an_opaque_piece_percent": 32, "daylight_through_a_10_nm_film_percent": 31, "width_of_hyperbolic_range_eV": 0.0, "absorption_of_a_small_sphere_in_water_um2_per_um3": {"400 to 700 nm": 27, "700 to 1350 nm": 5.5}, "mean_interband_ε2_from_800_to_2500_nm": 27}, "ground_state": {"method": "r²SCAN", "program": "dft", "energy_above_hull_meV_per_atom": 59, "magnetic_order": "none"}, "notes_on_the_results": {"notes": ["The free electrons' plasma energy is 5.97 eV (6.1 across c and 5.6 along c). The mean ε₁ first rises through zero at 3.91 eV, but with an ε₂ of 5.4 that is too damped to count as a plasmon. The lowest zero that is sharp, or has little loss, is the plasmon at 13.51 eV.", "Up to 8 eV, the mean ε₂ of the transitions between bands has local peaks of 14 at 2.2 eV and 7.2 at 4.4 eV. It is already over 1 at 0.3 eV, the lowest energy that is looked at, so no onset is given. A clear window, in which it stays under 1 just above the plasmon, is looked for only where the plasmon lies under 5 eV.", "Between 0.5 and 5 eV, a small sphere of it in water absorbs with its most prominent peak at 3.64 eV, where its cross-section for each volume is 60 μm² per μm³ and ε is −1.4 + 5.4i for the polarisation that absorbs most. The sphere's plasmon needs ε₁ near −3.5 and a small ε₂.", "From 3.91 eV to 4.38 eV, ε₁ is negative for one polarisation and positive for another, and that is the widest of several such stretches. But to count as hyperbolic it has to be larger in size than ε₂ in both, and no such range is 0.05 eV wide. Within that stretch it comes nearest at 4.20 eV, where ε is 1.5 + 6.8i across c and −0.32 + 6.8i along c."]}, "run_times": {"this_property": ["r²SCAN single point with independent-particle optics (5 atoms, 864 k-points, 76 bands, k·p interpolation between the k-points): 46 s on 4 vCPUs (AMD EPYC)."]}}